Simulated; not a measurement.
{"formula": "BaRh2GeP", "space_group": "I4mm", "property": "plasma frequency and Fermi velocity", "method": {"name": "r²SCAN", "program": "The DFT code and BoltzTraP2 26.3.1", "known_error": "In our tests on 28 metals, its plasma frequencies missed the measured ones by 13% in the median and were mostly too high, most of all in the magnets Fe and FeSn, at 1.7 and 2.6 times the measured."}, "notes": ["BoltzTraP2 interpolated the bands from 180 irreducible k-points. The sums over the Fermi surface are at 300 K, without spin–orbit coupling. The plasma frequency is Drude's, unscreened. All electrons are taken to have one mean free path λ, which isn't calculated. Correlations that make electrons heavier are left out."], "structure": {"cell": {"a": 4.014, "c": 12.941}, "sites": [["Ba", "2a", 0, 0, 0], ["Rh", "4b", 0, 0.5, 0.2368], ["Ge", "2a", 0, 0, 0.3461], ["P", "2a", 0, 0, 0.6482]], "relaxed_in": "r²SCAN", "starting_structure": "a calculated one from the Open Quantum Materials Database"}, "values": {"plasma_frequency_eV": 3.59, "rms_fermi_velocity_1e5_m_per_s": 5.03, "resistivity_times_mean_free_path_1e-16_ohm_m2": 20.9, "lowest_plasma_frequency_eV": 2.6, "highest_plasma_frequency_eV": 4.0, "resistivity_times_mean_free_path_along_best_axis_1e-16_ohm_m2": 17.2, "resistivity_times_mean_free_path_along_worst_axis_1e-16_ohm_m2": 36.5}, "ground_state": {"method": "r²SCAN", "program": "dft", "energy_above_hull_meV_per_atom": 0, "magnetic_order": "none"}, "notes_on_the_results": {"notes": ["The plasma frequency is 4.00 eV in the ab plane and 2.60 along c, with a root mean square of 3.59. On their own k-mesh, these sums have 0.41 states per eV and atom at the Fermi level.", "The resistivity times λ is 17.2 × 10⁻¹⁶ Ω m² in the ab plane and 36.5 along c, with a harmonic mean of 20.9."]}, "run_times": {"this_property": ["r²SCAN single point with band energies, 3 runs (5 atoms, 400 k-points): from 17 s (bands at 87 k-points) to 40 s (bands at 320 k-points) on 4 vCPUs (AMD EPYC), summing to 78 s.", "BoltzTraP2, band interpolation and Boltzmann transport, 2 runs (5 atoms, 5 bands): 4 s (87 irreducible k-points) and 5 s (180 irreducible k-points) on 4 vCPUs (AMD EPYC).", "Together these used 5.8 vCPU-minutes."]}}